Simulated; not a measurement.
{"formula": "Ca3Ni2Zn7", "space_group": "R-3m", "property": "Bader charges", "method": {"name": "r²SCAN, with Bader's analysis of the density", "program": "our DFT code", "known_error": "In our tests on over 100 crystals, our DFT code's and VASP's mean charges of an element differed by 0.01 e in the median, and by about 0.3 e at most, in perchlorates, where our DFT code's match a calculation with all the electrons."}, "notes": ["Sites are numbered by element in the order of the structure's list, and are given only where an element's atoms differ by 0.05 e or more.", "A Bader charge is not an oxidation state: in a salt it's usually smaller, and in an alloy it also counts how the atoms share the space.", "Our own script averages the atoms' charges, and gives any maximum of the density on a bond between two like atoms of a non-metal or metalloid to those atoms.", "Electrons between the atoms, as in an electride, count as an atom's unless the density has a maximum there."], "values": {"mean_charges_e": {"Ca": 1.31, "Ni": -0.47, "Zn": -0.43}, "charges_of_unlike_sites_e": {"Ca1": 1.39, "Ca2": 1.27, "Zn1": -0.83, "Zn2": -0.36}, "mean_basin_volumes_Å3": {"Ca": 14.3, "Ni": 15.8, "Zn": 19.3}}, "structure": {"cell": {"a": 5.387, "c": 25.004}, "sites": [["Ca", "3a", 0, 0, 0], ["Ca", "6c", 0, 0, 0.1447], ["Ni", "6c", 0, 0, 0.3316], ["Zn", "3b", 0, 0, 0.5], ["Zn", "18h", 0.1641, 0.8359, 0.4097]], "relaxed_in": "r²SCAN", "starting_structure": "a calculated one from the Alexandria database"}, "ground_state": {"method": "r²SCAN", "program": "our DFT code", "energy_above_hull_meV_per_atom": 55, "magnetic_order": "none"}, "run_times": {"this_property": ["Our DFT code, r²SCAN single point with Bader charges (12 atoms, 500 k-points): 42 s on 4 vCPUs (AMD EPYC)."]}}